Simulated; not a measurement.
{"formula": "NaCaMn3Si5O14(OH)", "space_group": "P-1", "property": "magnetic ground state among collinear orders", "method": {"name": "r²SCAN+U (U = 1.7 eV on Mn)", "program": "dft", "known_error": "On oxides and halides with a U in our tests, it told rightly whether a magnet has a net moment or is an antiferromagnet in 158 of 184, missed measured ordered moments by 0.3 μB on average, and gave an order to 10 of 11 that really have none. Its competing phases and elements may have used any of our builds. Put on one zero, their energies agreed within 0.13 meV per atom in nine of ten, but about one magnetic run in fifty ended in another state."}, "notes": ["The moments are spins alone, and a site's is that within a sphere whose radius is about 0.4 of its atom's shortest bond.", "A label such as Mn1 counts that element's sites, in the structure's order.", "In our tests on oxides of divalent Mn or Ni, the gap in r²SCAN with a U was mostly too narrow, by up to 1.8 eV."], "caution": "Some of these results are doubtful; see the notes after them.", "values": {"magnetic_order": "antiferromagnetic", "kind_of_order_is_decided_in_this_method": true, "net_moment_μB_per_formula_unit": 0.0, "site_moments_μB": {"Mn1": [4.19, -4.19], "Mn2": [4.28, -4.28], "Mn3": [4.23, -4.23], "O8": [0.04, -0.04], "O15": [0.04, -0.04]}, "list_of_orders": [{"order": "the ground state's order (spins opposed in all of the Mn2–Mn3 pairs at 3.30 Å, none of the Mn1–Mn3 pairs at 3.32 Å, none of the Mn3–Mn3 pairs at 3.43 Å, all of the Mn2–Mn2 pairs at 5.44 Å and none of the Mn1–Mn2 pairs at 5.46 Å)", "energy_meV_per_magnetic_atom": -2.2}, {"order": "spins opposed in all of the Mn2–Mn3 pairs at 3.30 Å, none of the Mn1–Mn3 pairs at 3.32 Å, all of the Mn3–Mn3 pairs at 3.43 Å, all of the Mn2–Mn2 pairs at 5.44 Å and none of the Mn1–Mn2 pairs at 5.46 Å", "energy_meV_per_magnetic_atom": -1.9}, {"order": "spins opposed in all of the Mn2–Mn3 pairs at 3.30 Å, none of the Mn1–Mn3 pairs at 3.32 Å, none of the Mn3–Mn3 pairs at 3.43 Å, none of the Mn2–Mn2 pairs at 5.44 Å and none of the Mn1–Mn2 pairs at 5.46 Å", "energy_meV_per_magnetic_atom": -1.6}, {"order": "parallel spins", "energy_meV_per_magnetic_atom": 0}]}, "structure": {"cell": {"a": 6.778, "b": 7.702, "c": 11.708, "alpha": 106.85, "beta": 92.27, "gamma": 94.14}, "sites": [["Na", "2i", 0.1278, 0.3237, 0.3518], ["Ca", "2i", 0.2182, 0.7724, 0.9739], ["Mn", "2i", 0.3266, 0.9623, 0.2657], ["Mn", "2i", 0.3783, 0.1961, 0.5608], ["Mn", "2i", 0.437, 0.405, 0.8503], ["H", "2i", 0.0372, 0.0886, 0.4228], ["Si", "2i", 0.0752, 0.5455, 0.171], ["Si", "2i", 0.1447, 0.7339, 0.4422], ["Si", "2i", 0.1923, 0.0048, 0.7768], ["Si", "2i", 0.2856, 0.1969, 0.0505], ["Si", "2i", 0.3771, 0.6571, 0.6465], ["O", "2i", 0.0194, 0.0095, 0.292], ["O", "2i", 0.0608, 0.1799, 0.5076], ["O", "2i", 0.0732, 0.5843, 0.3165], ["O", "2i", 0.1213, 0.3252, 0.1269], ["O", "2i", 0.1408, 0.4562, 0.8876], ["O", "2i", 0.1641, 0.0753, 0.9222], ["O", "2i", 0.2118, 0.6135, 0.5302], ["O", "2i", 0.2523, 0.6788, 0.1475], ["O", "2i", 0.2613, 0.7939, 0.7576], ["O", "2i", 0.3188, 0.8827, 0.4356], ["O", "2i", 0.3394, 0.0449, 0.1114], ["O", "2i", 0.3644, 0.1253, 0.7348], ["O", "2i", 0.4192, 0.4728, 0.6774], ["O", "2i", 0.4306, 0.2324, 0.3843], ["O", "2i", 0.4677, 0.3262, 0.0291]], "relaxed_in": "r²SCAN+U (U = 1.7 eV on Mn)", "starting_structure": "a calculated one from the Materials Project"}, "ground_state": {"method": "r²SCAN+U", "program": "dft", "energy_above_hull_meV_per_atom": 0}, "notes_on_the_results": {"notes": ["By their coarse meshes of k-points, the list's energies can be several meV off.", "Spins are opposed in all of the Mn2–Mn3 pairs at 3.30 Å and in none of the Mn1–Mn3 pairs at 3.32 Å.", "This is the lowest state found from 40 collinear starts. The list's distances and energies, per Mn, are from rougher runs with fewer k-points, on the structure relaxed from parallel spins. With the full k-points, and relaxed only where that promised a gain, this state lies 2.2 meV per Mn below parallel spins. Relaxing this order promised next to no gain, so its structure is the one to which the parallel start relaxed. The list leaves out further states, from −1.5 up."]}}